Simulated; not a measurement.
{"material": "amorphous SiO₂/largely crystalline HfO₂ with an oxide layer of 50% Ge and 50% Sr", "family": "dipole layers between amorphous silica and largely crystalline hafnia", "design": {"dopant": "Ge", "codopant": "Sr", "share": 50}, "added_cations_1e14_per_cm2": {"Ge": 3.63, "Sr": 3.63}, "method": "Learned potentials made this structure. NEP89 quenched the two films, and PET-MAD relaxed them, and then, with every mass set to 25 u, melted the middle of the stack at 5000 K, held it at 3200 K for 4.5 ps, cooled it to 1400 K in 9 ps and then to 100 K, and relaxed it. r²SCAN at 500 eV (PAW, Γ point, dipole correction) then relaxed it for up to 12 steps, towards 0.12 eV/Å. Atoms tagged 0 stayed where the potentials put them, and those tagged 2 moved as one body. The undoped stacks' and crystalline oxides' values were calculated beforehand in the DFT code, with the same PAW files. A threshold shift is the vacuum step of a blank, which is the same stack with a layer of HfO₂, less this stack's.", "check_against_measurements": "This method missed its check: for six elements, differences between mean shifts were 0.32 V off, where 0.25 was allowed and predicting no change gives 0.44. That supports a large change's direction, and not its size. The other quantities are unchecked. No measured shift was compared for Ge. Measured with Sr alone, in other stacks: the most negative of five caps of unknown dose (Kirsch et al., Applied Physics Letters, 2008), whose shifts were 0.25 to 0.6 V in size (Sivasubramani et al., VLSI Symposium 2007).", "limits": "There is no silicon channel, gate metal or fixed charge, and the layer was put at the interface by hand. The potentials have no explicit long-range electrostatics. PET-MAD's energies favour large dipoles more than r²SCAN's do, so it probably exaggerates differences between layers. The slab's free faces can set its gap. The melt's height is fixed by an assumed volume for each oxide, which the added thickness mostly repeats.", "note": "This is one small glass. Its step scatters from glass to glass by 0.6 to 1.2 V, depending on the layer, so only the mean of many is a prediction. A state's shares are as the DFT code divides it among the atoms, and another division would give other shares.", "zero_of_the_shifts": "The blank only adds HfO₂ to HfO₂, which should shift nothing, yet its vacuum step lies 0.26 ± 0.05 V from that of the stack with no layer, for an unknown cause. So the zero of these shifts is unsure by about that much, and those from the blank were mostly more negative than the measured ones.", "threshold_shift_of_all_cells_V": {"mean": -0.64, "standard_error": 0.074, "cells": 128, "mean_from_the_stack_with_no_layer": -0.375}, "r2SCAN": {"vacuum_step_hafnia_less_silica_eV": -1.29, "slab_gap_eV": 3.534, "highest_filled_state_shares": {"Si": 0.04, "O": 0.94, "Hf": 0.0, "Sr": 0.01, "Ge": 0.0}, "lowest_empty_state_shares": {"Si": 0.09, "O": 0.61, "Hf": 0.03, "Sr": 0.03, "Ge": 0.25}, "threshold_shift_V": -0.254, "largest_force_left_eV_per_angstrom": 0.078, "dopants": {"Ge": {"effective_coordination_number": 3.94, "oxygen_bond_angstrom": 1.757, "share_of_its_oxygens_on_Si": 0.4, "share_of_its_oxygens_on_Hf": 0.4}, "Sr": {"effective_coordination_number": 5.53, "oxygen_bond_angstrom": 2.555, "share_of_its_oxygens_on_Si": 0.45, "share_of_its_oxygens_on_Hf": 0.5}}, "Si_O_Si_bridges": 44, "oxygens_on_one_Si": 9, "O_O_bonds": 0}, "structure_from_the_learned_potentials": {"cell_angstrom": [10.5, 10.5, 29.0], "elements": "Si O Si Si Si O O O O Si O O Si O O O O O Si O O Si O O Si Si O Si O Si O O O O Si O O Si O Si O O O Si Si O Si Si Si O Si O O O Si O O O O O O O O Si O O O O O Si O O Hf O Hf O O O O O O Hf O O O Hf Hf O Hf O O Hf Hf Hf O O Hf O Hf O O Hf Hf Hf O Hf O O O Hf O O Hf Hf Hf O O O O O O Hf O O Hf O O O O O O O O O O Hf O O Hf Hf O O O O Sr O O Sr Ge O Sr O Ge O O O Ge O O O O Sr O Ge", "tags": "00001001110001000001110011011001110110111000011011000011100110111100100022121212221221212222211121112112212222112212212112211122222111111211111111111111111111111111", "positions_angstrom": [[8.664, 9.329, 6.318], [10.185, 8.838, 6.257], [7.684, 6.596, 6.171], [7.259, 2.282, 8.597], [7.576, 8.25, 11.761], [2.057, 10.131, 6.239], [5.978, 1.662, 7.803], [1.137, 5.258, 9.982], [2.885, 6.034, 11.684], [2.838, 2.426, 9.16], [9.453, 3.037, 5.324], [3.985, 9.291, 7.714], [4.941, 5.082, 6.344], [9.956, 10.064, 10.077], [10.035, 4.465, 7.573], [1.264, 8.725, 8.303], [8.048, 9.364, 7.838], [1.68, 3.224, 8.37], [7.469, 8.053, 8.638], [3.471, 9.295, 12.594], [3.398, 7.336, 9.485], [2.087, 10.069, 12.27], [6.226, 5.941, 5.828], [8.746, 0.332, 5.708], [5.374, 4.407, 9.257], [2.167, 6.584, 10.311], [8.416, 2.32, 7.482], [8.716, 0.435, 10.765], [4.207, 3.281, 9.435], [5.539, 1.998, 6.258], [4.389, 0.881, 5.987], [8.693, 8.756, 12.963], [0.979, 7.698, 10.582], [7.962, 1.476, 9.792], [3.386, 0.126, 7.029], [2.219, 2.259, 10.635], [8.17, 3.879, 12.028], [2.026, 5.938, 6.192], [7.594, 9.948, 11.291], [4.961, 9.655, 11.904], [6.834, 3.74, 9.065], [6.88, 1.986, 5.335], [7.811, 8.13, 5.57], [4.512, 8.522, 9.016], [0.859, 4.606, 8.487], [9.128, 1.386, 12.115], [1.909, 2.566, 12.173], [1.22, 8.806, 6.681], [9.325, 2.928, 12.709], [5.704, 5.31, 10.568], [9.922, 4.499, 5.944], [8.8, 5.603, 5.549], [1.813, 5.718, 7.793], [5.887, 7.891, 8.497], [10.084, 8.744, 13.777], [0.409, 3.294, 12.365], [5.996, 8.415, 12.315], [4.932, 5.23, 7.948], [3.539, 5.602, 5.726], [1.917, 10.072, 10.645], [1.955, 1.094, 12.864], [0.9, 5.006, 5.428], [4.759, 9.514, 10.27], [0.835, 9.163, 9.841], [7.92, 7.85, 10.163], [9.813, 9.893, 14.985], [4.967, 3.49, 6.034], [1.839, 7.519, 5.939], [0.868, 9.242, 12.944], [8.409, 1.913, 5.911], [7.998, 6.759, 7.786], [3.024, 1.074, 8.272], [6.086, 5.074, 22.15], [7.198, 3.324, 21.859], [4.195, 10.166, 19.595], [9.919, 10.322, 21.662], [8.347, 5.308, 16.57], [7.529, 1.575, 23.673], [8.371, 3.12, 17.812], [4.72, 1.571, 23.625], [9.918, 3.317, 21.658], [3.422, 10.321, 23.248], [2.933, 3.429, 17.924], [1.95, 10.32, 21.856], [7.2, 10.326, 21.86], [1.702, 8.441, 18.285], [0.834, 1.571, 22.139], [0.335, 6.804, 18.018], [0.836, 8.571, 22.141], [2.278, 8.572, 23.671], [2.277, 1.574, 23.665], [8.674, 3.321, 23.246], [0.836, 5.07, 22.14], [6.982, 5.006, 18.149], [3.399, 1.665, 19.708], [5.78, 3.4, 18.027], [6.087, 8.575, 22.148], [5.601, 4.728, 13.061], [9.724, 6.682, 19.673], [8.518, 5.055, 19.514], [4.67, 10.324, 21.665], [4.586, 6.882, 19.468], [1.776, 5.134, 18.144], [8.673, 10.324, 23.248], [7.531, 5.072, 23.676], [1.815, 1.787, 18.359], [9.972, 1.572, 23.618], [4.72, 5.073, 23.624], [1.948, 6.821, 21.858], [6.084, 1.574, 22.149], [5.852, 1.518, 19.935], [0.785, 4.878, 16.077], [3.423, 6.82, 23.25], [3.42, 3.321, 23.249], [9.643, 3.212, 19.598], [9.917, 6.82, 21.658], [4.72, 8.571, 23.621], [2.948, 6.839, 17.734], [2.277, 5.071, 23.67], [0.903, 1.395, 16.461], [2.368, 10.359, 18.437], [8.676, 6.822, 23.249], [7.53, 8.578, 23.675], [0.341, 3.417, 18.008], [4.373, 3.442, 19.531], [5.852, 5.107, 20.004], [4.669, 6.822, 21.665], [9.972, 5.07, 23.615], [4.669, 3.322, 21.666], [1.949, 3.323, 21.853], [9.972, 8.567, 23.617], [5.64, 8.599, 20.068], [3.154, 8.397, 19.749], [4.817, 9.715, 17.672], [0.638, 1.744, 19.978], [9.246, 9.906, 19.517], [0.626, 5.019, 19.975], [7.198, 6.825, 21.865], [7.04, 1.704, 18.331], [9.666, 3.823, 16.245], [3.304, 5.192, 19.641], [8.616, 1.431, 19.677], [10.278, 9.693, 17.76], [0.421, 8.574, 20.013], [4.294, 7.608, 15.779], [6.686, 8.782, 15.655], [9.239, 3.062, 14.344], [8.836, 7.665, 16.411], [6.368, 9.895, 16.917], [10.266, 7.346, 14.492], [1.068, 5.579, 13.773], [7.747, 6.59, 12.274], [3.897, 5.129, 12.884], [8.432, 8.098, 19.314], [5.391, 0.535, 12.531], [3.426, 5.969, 14.301], [6.894, 5.146, 11.918], [5.787, 6.555, 17.793], [1.791, 8.97, 16.216], [6.55, 1.073, 16.386], [2.926, 3.618, 12.869], [7.242, 0.351, 13.878], [7.57, 10.18, 18.218], [0.578, 10.228, 16.207]]}, "structure_after_r2SCAN": {"cell_angstrom": [10.5, 10.5, 29.0], "elements": "Si O Si Si Si O O O O Si O O Si O O O O O Si O O Si O O Si Si O Si O Si O O O O Si O O Si O Si O O O Si Si O Si Si Si O Si O O O Si O O O O O O O O Si O O O O O Si O O Hf O Hf O O O O O O Hf O O O Hf Hf O Hf O O Hf Hf Hf O O Hf O Hf O O Hf Hf Hf O Hf O O O Hf O O Hf Hf Hf O O O O O O Hf O O Hf O O O O O O O O O O Hf O O Hf Hf O O O O Sr O O Sr Ge O Sr O Ge O O O Ge O O O O Sr O Ge", "tags": "00001001110001000001110011011001110110111000011011000011100110111100100022121212221221212222211121112112212222112212212112211122222111111211111111111111111111111111", "positions_angstrom": [[8.664, 9.329, 6.318], [10.185, 8.838, 6.257], [7.684, 6.596, 6.171], [7.259, 2.282, 8.597], [7.484, 8.143, 11.673], [2.057, 10.131, 6.239], [5.978, 1.662, 7.803], [1.123, 5.23, 9.98], [2.896, 5.959, 11.638], [2.818, 2.409, 9.164], [9.453, 3.037, 5.324], [3.985, 9.291, 7.714], [4.941, 5.082, 6.344], [9.894, 9.956, 10.035], [10.035, 4.465, 7.573], [1.264, 8.725, 8.303], [8.048, 9.364, 7.838], [1.68, 3.224, 8.37], [7.469, 8.053, 8.638], [3.42, 9.21, 12.58], [3.402, 7.325, 9.477], [2.023, 9.961, 12.273], [6.226, 5.941, 5.828], [8.746, 0.332, 5.708], [5.345, 4.388, 9.25], [2.177, 6.55, 10.291], [8.416, 2.32, 7.482], [8.626, 0.307, 10.68], [4.177, 3.27, 9.445], [5.539, 1.998, 6.258], [4.389, 0.881, 5.987], [8.654, 8.693, 12.744], [0.968, 7.641, 10.561], [7.944, 1.431, 9.755], [3.386, 0.126, 7.029], [2.163, 2.172, 10.609], [8.103, 3.779, 11.935], [2.026, 5.938, 6.192], [7.446, 9.84, 11.108], [4.902, 9.595, 11.882], [6.818, 3.729, 9.079], [6.88, 1.986, 5.335], [7.811, 8.13, 5.57], [4.512, 8.522, 9.016], [0.859, 4.606, 8.487], [9.035, 1.219, 12.035], [1.811, 2.438, 12.142], [1.22, 8.806, 6.681], [9.198, 2.757, 12.603], [5.648, 5.294, 10.557], [9.922, 4.499, 5.944], [8.8, 5.603, 5.549], [1.813, 5.718, 7.793], [5.887, 7.891, 8.497], [9.976, 8.559, 13.636], [0.292, 3.136, 12.322], [5.914, 8.325, 12.229], [4.932, 5.23, 7.948], [3.539, 5.602, 5.726], [1.848, 10.019, 10.656], [1.865, 0.982, 12.858], [0.9, 5.006, 5.428], [4.691, 9.533, 10.252], [0.799, 9.104, 9.831], [7.936, 7.712, 10.131], [9.604, 9.657, 14.849], [4.967, 3.49, 6.034], [1.839, 7.519, 5.939], [0.835, 9.091, 12.95], [8.409, 1.913, 5.911], [7.998, 6.759, 7.786], [3.024, 1.074, 8.272], [5.718, 4.712, 21.914], [6.83, 2.962, 21.624], [3.893, 9.857, 19.362], [9.551, 9.959, 21.426], [8.059, 5.045, 16.383], [7.16, 1.212, 23.438], [8.069, 2.789, 17.565], [4.352, 1.209, 23.39], [9.55, 2.954, 21.422], [3.054, 9.959, 23.013], [2.636, 3.103, 17.702], [1.582, 9.958, 21.621], [6.832, 9.964, 21.624], [1.4, 8.112, 18.11], [0.466, 1.209, 21.903], [0.042, 6.478, 17.8], [0.468, 8.209, 21.906], [1.91, 8.21, 23.435], [1.909, 1.212, 23.429], [8.306, 2.959, 23.011], [0.468, 4.708, 21.904], [6.645, 4.698, 17.913], [3.057, 1.349, 19.523], [5.471, 3.072, 17.801], [5.719, 8.213, 21.912], [5.522, 4.579, 13.018], [9.392, 6.342, 19.432], [8.184, 4.718, 19.278], [4.302, 9.962, 21.43], [4.242, 6.548, 19.241], [1.475, 4.81, 17.931], [8.305, 9.961, 23.013], [7.162, 4.71, 23.44], [1.52, 1.467, 18.16], [9.604, 1.21, 23.382], [4.352, 4.71, 23.388], [1.58, 6.459, 21.622], [5.716, 1.212, 21.913], [5.502, 1.13, 19.678], [0.521, 4.596, 15.889], [3.054, 6.458, 23.014], [3.052, 2.959, 23.013], [9.314, 2.872, 19.366], [9.549, 6.458, 21.422], [4.352, 8.209, 23.385], [2.658, 6.524, 17.562], [1.909, 4.709, 23.434], [0.729, 1.094, 16.245], [2.094, 10.036, 18.211], [8.308, 6.459, 23.014], [7.162, 8.215, 23.439], [0.043, 3.09, 17.79], [4.047, 3.113, 19.294], [5.514, 4.763, 19.766], [4.301, 6.459, 21.429], [9.604, 4.707, 23.379], [4.301, 2.959, 21.43], [1.581, 2.961, 21.617], [9.604, 8.204, 23.382], [5.317, 8.248, 19.828], [2.834, 8.083, 19.557], [4.552, 9.43, 17.439], [0.278, 1.371, 19.735], [8.93, 9.586, 19.282], [0.279, 4.672, 19.746], [6.83, 6.463, 21.629], [6.722, 1.394, 18.1], [9.382, 3.572, 16.074], [2.966, 4.847, 19.441], [8.26, 1.11, 19.467], [10.026, 9.405, 17.566], [0.083, 8.221, 19.794], [3.995, 7.476, 15.638], [6.446, 8.496, 15.418], [8.995, 2.774, 14.222], [8.565, 7.388, 16.185], [6.103, 9.596, 16.677], [10.064, 7.125, 14.29], [0.951, 5.39, 13.653], [7.63, 6.502, 12.268], [3.821, 4.989, 12.843], [8.135, 7.763, 18.997], [5.33, 0.462, 12.527], [3.274, 5.76, 14.265], [6.816, 5.047, 11.894], [5.459, 6.237, 17.573], [1.542, 8.635, 16.036], [6.271, 0.78, 16.155], [2.808, 3.509, 12.82], [7.206, 0.241, 13.816], [7.314, 9.879, 17.955], [0.381, 9.936, 16.052]]}, "run_times": ["melt and quench of 2 cells with the learned potential PET-MAD, 64 runs (164 atoms): 3,518 to 6,139 s each on 4 vCPUs (AMD EPYC).", "r²SCAN relaxation, 128 runs (164 atoms): 112 to 991 s each on 16 vCPUs (AMD EPYC, Intel Xeon).", "HSE06 single point, 4 runs (164 atoms): 433 to 729 s each on 16 vCPUs (AMD EPYC, Intel Xeon)."]}